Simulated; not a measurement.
{"formula": "Sr4Ru6O18Cl", "space_group": "I23", "property": "magnetic moments under pressure", "method": {"name": "r²SCAN, from cells of slightly less and more volume with the shape and atoms relaxed, at 0 K", "program": "dft", "known_error": "In our tests of r²SCAN on three strongly magnetic metals, the net moment's fall with pressure was within 12% of the measured one in two of them, but three times too small in YFe₂, and in 29 crystals whose d ln m/d ln V was 1 or more, another meta-GGA found no magnetic order in half, and typically differed by a factor of two in the rest."}, "notes": ["The remaining notes are on the crystal's structure and ground state.", "Without a U, r²SCAN can turn an insulating oxide or halide with moments into a metal.", "r²SCAN can give a metal moments that are too large, or that the real one lacks, and can choose the wrong order."], "caution": "The crystal's structure or ground state is in some doubt; see the notes after the results.", "structure": {"cell": {"a": 9.264}, "sites": [["Sr", "8c", 0.1851, 0.1851, 0.1851], ["Ru", "12e", 0.1611, 0.5, 0], ["Cl", "2a", 0, 0, 0], ["O", "12d", 0.367, 0, 0], ["O", "24f", 0.023, 0.2881, 0.6644]], "relaxed_in": "r²SCAN", "starting_structure": "a calculated one from the Materials Project"}, "values": {"log_moment_slope_with_log_volume": 0.28, "hydrostatic_bulk_modulus_GPa": 90.9}, "ground_state": {"method": "r²SCAN", "program": "dft", "energy_above_hull_meV_per_atom": 0, "magnetic_order": "ferrimagnetic", "kind_of_order_is_decided_in_this_method": false}, "notes_on_the_results": {"notes": ["With 2% less and more volume (steps of 0.02 in ln V), and the shape and atoms relaxed, in the same magnetic order, the pressure changes by +1.87 and −1.77 GPa, which is a bulk modulus of 90.9 GPa.", "The integral of the spin density's size, which is 0.46 μB per atom, changes by −0.60% when squeezed and by +0.53% when stretched, so d ln m/d ln V is 0.28. The net moment changes by +0.018 and −0.017 μB per formula unit.", "The remaining notes are on the crystal's structure and ground state.", "The magnetic order is undecided, since the lowest states are too close to rank with confidence.", "In its magnetic order, a distortion strains the crystal by up to 0.3% and shifts atoms by up to 0.01 Å, which is averaged out in the structure that is given.", "The ground state leaves out spin–orbit coupling, which is strong on Ru, and can change or remove the moments, and with them the order and any gap."]}, "run_times": {"this_property": ["r²SCAN relaxation in a fixed cell, 5 runs (29 atoms, 6×6×6 k-mesh, spin-polarised): from 77 s (2 steps) to 3.5 min (6 steps) on 16 vCPUs (AMD EPYC), summing to 12 min."]}}